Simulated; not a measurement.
{"formula": "NiHfBr6", "space_group": "P-31c", "property": "band gap", "method": {"name": "HSE06, without phonons or spin–orbit coupling, but for the values that name the coupling", "program": "dft", "known_error": "In our tests on 44 magnetic insulators of 3d metals, HSE06 missed the measured gap, mostly an edge of absorption, by 0.7 eV on average, and was usually too wide."}, "notes": ["HSE06's band edges were sought on its k-mesh, at points where the ground state's bands lie at or near their edges, and where its own levels pointed to a narrower gap. So a place that symmetry doesn't fix is usually taken from those bands, and is only rough.", "Excitations within a partly filled d shell can absorb light far below this gap.", "That is with the moments along c, and is only an estimate, since a magnet's band edges may be other states in the two methods.", "Coordinates of k are in the reciprocal axes of the conventional cell.", "The remaining notes are on the crystal's structure and ground state.", "r²SCAN+U+rVV10 can choose the wrong magnetic order, or give one to a crystal that really has none."], "structure": {"cell": {"a": 6.492, "c": 12.44}, "sites": [["Ni", "2a", 0, 0, 0.25], ["Hf", "2c", "1/3", "2/3", 0.25], ["Br", "12i", 0.0135, 0.3284, 0.13]], "relaxed_in": "r²SCAN+U+rVV10 (U = 2.4 eV on Ni)", "starting_structure": "a calculated one, made by putting other elements into a structure from the Materials Project or the Crystallography Open Database and relaxing it with the learned potential PET-OMat"}, "values": {"band_gap_eV": 3.71, "gap_type": "indirect, but nearly direct", "valence_top_at": "near k = (0.12, 0.12, 0.11)", "conduction_bottom_at": "M", "least_direct_gap_eV": 3.72, "least_direct_gap_at": "near k = (0.15, 0.15, 0.19)", "band_gap_with_spin_orbit_eV": 3.58, "sizes_of_the_largest_moments_within_atomic_spheres_μB": {"Ni": 1.64}}, "ground_state": {"method": "r²SCAN+U+rVV10", "program": "dft", "energy_above_hull_meV_per_atom": 0, "band_gap_eV": 2.8, "band_gap_with_spin_orbit_eV": 2.67, "magnetic_order": "antiferromagnetic"}, "notes_on_the_results": {"notes": ["The gap with spin–orbit coupling is HSE06's, less the 0.13 eV that the coupling takes from the gap in r²SCAN+U+rVV10 on this structure."]}, "run_times": {"this_property": ["HSE06 single point with band energies (16 atoms, 32 k-points, bands at 6 k-points, spin-polarised): 3.8 min on 16 vCPUs (Intel Xeon)."]}}